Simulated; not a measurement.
{"formula": "W3CoB3", "space_group": "Cmcm", "property": "surface energy and work function", "of": {"face": "(0 0 1)", "terminations": ["Co, with WB at 1.12 Å beneath it as cut", "WB, with WB at 1.56 Å and WB at 3.13 Å beneath it as cut"]}, "method": {"name": "r²SCAN on a slab", "program": "dft", "known_error": "In our r²SCAN tests, work functions were 0.2 eV too low on average and up to 0.7 (37 faces of 16 crystals), and five elements' mean surface energies within 21% of measurement; compounds' are untested."}, "notes": ["The slab has no spin, so any moment that Co would take up at the face is left out.", "The surface stress is rough: in our test on one face of a metal, it went from 0.8 to 1.9 N/m with the mesh and the thickness.", "The cut breaks 30.0 W–Co (2.64 to 2.68 Å), 15.0 Co–B (2.05 Å), 15.0 W–B (2.48 Å) and 15.0 W–W (2.85 Å) bonds per nm², for the two new faces together.", "The slab's two sides differ, so its energy and stress are their means, and any pair of numbers is in the order of the terminations.", "The slab is bare and stoichiometric. A learned potential (PET-OMat) chose its cut and starting positions, from which r²SCAN relaxed it, with its middle held. A reconstruction may have been missed, and no other thickness was tried.", "The values leave out spin–orbit coupling."], "structure": {"cell": {"a": 3.167, "b": 8.412, "c": 10.727}, "sites": [["W", "4c", 0, 0.0014, 0.25], ["W", "8f", 0, 0.2886, 0.1063], ["Co", "4a", 0, 0, 0], ["B", "4c", 0, 0.7085, 0.25], ["B", "8f", 0, 0.4151, 0.6022]], "relaxed_in": "r²SCAN", "starting_structure": "a measured one from the Crystallography Open Database", "slab": {"atoms": 14, "thickness_A": 10.7, "surface_cell": {"a": 3.17, "b": 4.49, "gamma": 69.4}}}, "values": {"mean_surface_energy_J_per_m2": 3.9, "work_function_eV": [4.58, 4.44], "mean_tensile_surface_stress_averaged_over_directions_N_per_m": 4.4, "outer_atoms_move_out_from_slab_middle_A": [{"Co": -0.09}, {"W": -0.12, "B": -0.06}]}, "ground_state": {"method": "r²SCAN", "program": "dft", "energy_above_hull_meV_per_atom": 0, "magnetic_order": "none"}, "notes_on_the_results": {"notes": ["Another cut of this face gives 3.88 J/m²."]}, "run_times": {"this_property": ["The learned potential PET-OMat, first guess at the structure, which DFT may not use (14 atoms): 8 s on 4 vCPUs (Intel Xeon).", "The learned potential PET-OMat, screening and relaxations of candidate slabs, 4 runs: from 29 s (at most 112 atoms, 1 face) to 3.2 min (at most 112 atoms, 13 faces) on 16 vCPUs (Intel Xeon), summing to 5.2 min.", "r²SCAN relaxation in a fixed cell (70 atoms, 24 k-points, cell with vacuum, 7 steps): 86 s on 16 vCPUs (AMD EPYC).", "r²SCAN single point (70 atoms, 54 k-points, cell with vacuum): 61 s on 16 vCPUs (AMD EPYC).", "r²SCAN single point (14 atoms, 1,674 k-points): 2.0 min on 4 vCPUs (AMD EPYC).", "r²SCAN relaxation in a fixed cell, 3 runs (cell with vacuum): from 19 s (14 atoms, 144 k-points, 5 steps) to 92 s (98 atoms, 20 k-points, 7 steps) on 16 vCPUs (AMD EPYC), summing to 2.4 min.", "r²SCAN single point, 6 runs: from 20 s (14 atoms, 2,268 k-points) to 1.7 min (98 atoms, 42 k-points, cell with vacuum) on 16 vCPUs (AMD EPYC), summing to 5.2 min.", "Together these used 4.2 vCPU-hours.", "These runs were for 4 cuts of its faces together."]}}